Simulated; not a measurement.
{"formula": "ThMoB4", "space_group": "Cmmm", "property": "plasma frequency and Fermi velocity", "method": {"name": "r²SCAN", "program": "The DFT code and BoltzTraP2 26.3.1", "known_error": "In our tests on 28 metals, its plasma frequencies missed the measured ones by 13% in the median and were mostly too high, most of all in the magnets Fe and FeSn, at 1.7 and 2.6 times the measured."}, "notes": ["BoltzTraP2 interpolated the bands from 1720 irreducible k-points. The sums over the Fermi surface are at 300 K, without spin–orbit coupling. The plasma frequency is Drude's, unscreened. All electrons are taken to have one mean free path λ, which isn't calculated. Correlations that make electrons heavier are left out.", "These are the figures of the magnetic order that is given, and can change much with that order."], "caution": "The crystal's structure or ground state is in some doubt; see the notes after the results.", "structure": {"cell": {"a": 7.496, "b": 9.621, "c": 3.79}, "sites": [["Th", "4i", 0, 0.1981, 0], ["Mo", "4g", 0.3291, 0, 0], ["B", "4h", 0.1299, 0, 0.5], ["B", "4j", 0, 0.4103, 0.5], ["B", "8q", 0.2206, 0.3442, 0.5]], "relaxed_in": "r²SCAN", "starting_structure": "a measured one from the Crystallography Open Database"}, "values": {"plasma_frequency_eV": 2.81, "rms_fermi_velocity_1e5_m_per_s": 3.25, "resistivity_times_mean_free_path_1e-16_ohm_m2": 22.6, "lowest_plasma_frequency_eV": 2.17, "highest_plasma_frequency_eV": 3.29, "resistivity_times_mean_free_path_along_best_axis_1e-16_ohm_m2": 16.6, "resistivity_times_mean_free_path_along_worst_axis_1e-16_ohm_m2": 36.3, "spin_polarisation_of_current_percent": -11}, "ground_state": {"method": "r²SCAN", "program": "dft", "energy_above_hull_meV_per_atom": 0, "magnetic_order": "ferromagnetic", "kind_of_order_is_decided_in_this_method": false}, "notes_on_the_results": {"notes": ["The plasma frequency is 3.29 eV along c, 2.86 along a and 2.17 along b, with a root mean square of 2.81.", "The resistivity times λ is 16.6 × 10⁻¹⁶ Ω m² along c, 22.3 along a and 36.3 along b, with a harmonic mean of 22.6.", "The mean plasma frequency is 1.88 eV for the majority spin and 2.09 eV for the minority spin, which add in squares. In these sums the two spins have 0.19 and 0.14 states per eV and atom, with root-mean-square velocities of 2.83 and 3.76 × 10⁵ m/s. With one relaxation time, the current's spin polarisation is 11%, in favour of the minority spin.", "The remaining notes are on the crystal's structure and ground state.", "The magnetic order is undecided, since the lowest states are too close to rank with confidence. DFT often gives a metal weak moments that the real one lacks, so this one's may not be real."]}, "run_times": {"this_property": ["r²SCAN single point with band energies, 8 runs (12 atoms, 640 k-points, spin-polarised): from 14 s (bands at 320 k-points) to 31 s (bands at 637 k-points) on 16 vCPUs (AMD EPYC), summing to 2.8 min.", "BoltzTraP2, band interpolation and Boltzmann transport, 4 runs (12 atoms, 6 bands): from 4 s (105 irreducible k-points) to 14 s (1,720 irreducible k-points) on 4 vCPUs (AMD EPYC), summing to 28 s.", "Together these used 47 vCPU-minutes."]}}